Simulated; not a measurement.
{"formula": "Lu", "space_group": "R-3m", "property": "a calculation that gave no result", "of": {"calculation": "magnetocrystalline anisotropy", "settings": {"functional": "r2SCAN", "self-consistent": false}}, "method": {"name": "magnetocrystalline anisotropy, for the crystal as relaxed in r²SCAN", "program": "dft"}, "notes": ["The remaining notes are on the crystal's structure and ground state.", "A real form can lie above another if it is made at high pressure or temperature. DFT can also misrank two forms, as r²SCAN puts rutile above anatase, and hcp Co above bcc.", "r²SCAN can give a metal moments that are too large, or that the real one lacks, and can choose the wrong order."], "structure": {"cell": {"a": 3.466, "c": 25.128}, "sites": [["Lu", "3a", 0, 0, 0], ["Lu", "6c", 0, 0, 0.2221]], "relaxed_in": "r²SCAN", "starting_structure": "a calculated one from the Materials Project"}, "ground_state": {"method": "r²SCAN", "program": "dft", "energy_above_hull_meV_per_atom": 14, "magnetic_order": "antiferromagnetic"}, "notes_on_the_results": {"notes": ["The anisotropy is not settled, since the spins' response to spin–orbit coupling could not be solved.", "The remaining notes are on the crystal's structure and ground state.", "Another structure of this formula, a measured one (COD 1538083) in space group P6_3/mmc, lies 14 meV per atom below the crystal."]}, "run_times": {"this_calculation": ["r²SCAN single point with force-theorem magnetic anisotropy, stopped by an error (3 atoms, 512 k-points, spin-polarised): 39 s on 16 vCPUs (AMD EPYC)."]}}